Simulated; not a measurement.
{"stack_from_the_bottom_up": "Ir(111) | 15 atomic planes of Ta-terminated rock-salt TaN(111) | Ir(111)", "subject": "The electrical resistance and the adhesion of a thin crystalline layer between two conductors, as at the floor of a via in a chip's wiring.", "series": ["Conductors on both sides of 15 atomic planes of Ta-terminated rock-salt TaN(111) (what changes is the conductor, and with it the match of the lattices)", "Films of Ta-terminated rock-salt TaN(111) between two crystals of Ir(111) (what changes is the film's thickness)"], "method": {"structure": "Plane-wave PAW r²SCAN in our DFT code, at 0 K, with a smooth cutoff centred on 570 eV and no spin–orbit coupling. The slab has 85 atoms and 25 Å², with vacuum beyond it and a dipole correction. Its crystals share one plane lattice, at which each bulk was relaxed along the normal. Each lead's outer planes keep that bulk's spacing, and the upper ones move as one block. The rest was relaxed with 28 k-points in the plane and 0.2 eV of Gaussian smearing, without spin.", "search": "The learned potentials PET-MAD-XS and PET-MAD proposed forms, in 810 relaxations and short anneals. Those varied each crystal's translation and twin, and the number of each lead's atoms at its face (by whole formula units), which come from or go to its bulk. The first, independent searches ended 0.00 and 0.02 J/m² over PET-MAD's lowest, and others went on from their forms, so a lower one may well exist. r²SCAN relaxed 4 forms, and the lowest that kept both leads' crystals whole is given, whose start PET-MAD had put 0.02 J/m² over its own. The faces, their terminations and orientation, and the repeat were chosen, and not searched. The interfaces were kept sharp, so mixing and reaction weren't tried. A separate search, which let N move, follows the structure.", "resistance": "Landauer transmission at zero bias between two semi-infinite perfect crystals, from plane-wave PAW DFT in our DFT code, in r²SCAN, PBEsol, LAK (the meta-GGA of Lebeda, Aschebrock and Kümmel) and PBEsol+SOC (with spin–orbit coupling), all on one structure. The junction's potential comes from a slab of 125 atoms, with about 15 Å or more of each crystal, k-points that span 38 Å or more, a Gaussian smearing of 0.1 eV and no search for lower electronic states. Each crystal's potential comes from a bulk run of its own. The plane waves fade out smoothly around 570 eV in r²SCAN, 480 eV in PBEsol, 570 eV in LAK and 480 eV in PBEsol+SOC. The conductance per area, G, is averaged over the electrons' energies at 300 K, with the atoms at rest, and is summed over 202 inequivalent k-points in r²SCAN, on a fixed mesh of 20×20. With G₁ and G₂ the perfect crystals' ballistic conductances, the specific resistance is 1/G − (1/G₁ + 1/G₂)/2, a formula that takes the arriving electrons' directions to be randomised. 1 fΩ m² is 10⁻¹⁵ Ω m².", "adhesion": "The work of adhesion parts two materials. A bare lead is left with a perfect, pure face, for which any atoms come from or go to its bulk, and a film stays on its other side. The stack has the same layers from both ends, so only its upper side was parted. Each half keeps the stack's plane lattice, and was shaken and relaxed by r²SCAN, with no search for reconstructions. The energies are single points with 66 k-points and 0.15 eV of smearing, extrapolated to none, each with a search for lower electronic states, which tries other magnetic orders in r²SCAN only. PBEsol and RPBE use r²SCAN's structures, scaled evenly to their own mean volume of the two leads."}, "checks_and_errors": {"resistance": "This method missed its lab check. On sharp joins of 27 pairs of elemental metals, the main method differed from the resistances measured in cold, mostly sputtered multilayers by a factor of 1.8 on average, with 16 too high, and several off by over threefold. A magnet counted by a quarter of the sum of its two spins' resistances. Without the 4 pairs that mix most in those samples the mean factor was 1.6. Where two pairs' measurements differ by over 75%, it ordered them rightly 83% of the time. Through a layer of h-BN it was many orders of magnitude under the one measurement, whose transferred sheet may not have been in clean contact. We found no usable measurement for a conducting liner, a residue or a compound's join. As a second code, SIESTA with TBtrans repeated 88 of our smaller junctions in PBEsol, on the same structures and by the same formula. Of those, 53 had a liner or residue, and 81 were drawn at random. It gave no result on 2 more. It hadn't finished 2 more. Our DFT code's whole resistance differed from SIESTA's by a median 1.9%, and by at most 17%.", "adhesion": "Works of adhesion missed our lab check, on 12 similar pairs, nearly all with Cu. Clean cells at 0 K differed from the measurements, most of which were made hot, by 99% of their size on average (10 too high).", "our_tests_of_these_stacks": "In 12 stacks, longer leads with refined k-points moved the resistance by under 4%, but by 9% through graphene. In eight, denser k-points moved the work by under 1%. Relaxing 4 Å more of each lead moved the work by up to 3%, and the resistance by up to 4% in six joins and by 5, 9 and 21% through three crystalline films. In 11 such stacks drawn at random, a search of twice the effort from another seed found a form over 0.01 J/m² lower once, by 0.08 J/m². The match matters more: Mo(001) | TiN(001) | Mo(001) had about three times the resistance and twice the adhesion with Mo[100] along TiN[110], atom for atom, as with their cube axes aligned, at 8:9 cells.", "limits": "The film has no vacancies or grain boundaries, and its atoms are at rest, so it lacks a real film's own resistivity, and its resistance needn't rise with its thickness. A real liner is often amorphous, off its formula or oxidised. A small repeat has no widely spaced misfit dislocations, and fixes the crystals' orientation and strain. The given work keeps TaN's Ta face ideal, both in the stack and bare, though the bare face is only a local minimum. "}, "layers_in_r²SCAN": {"lower Ir": {"crystal": "fcc", "surface_cells": 4, "principal_strains_in_the_plane_percent": [-0.3, -0.3], "strain_along_the_normal_percent": 0.2}, "TaN": {"crystal": "rock salt", "surface_cells": 3, "principal_strains_in_the_plane_percent": [0.7, 0.7], "height_from_its_lowest_atom_to_its_highest_A": 17.71, "mean_and_largest_distance_of_an_atom_from_its_crystal's_site_A": [0.22, 0.36], "least_angle_between_its_closest_rows_of_metal_atoms_and_those_of_the_crystal_below_deg": 30}, "upper Ir": {"crystal": "fcc", "surface_cells": 4, "principal_strains_in_the_plane_percent": [-0.3, -0.3], "strain_along_the_normal_percent": 0.2, "least_angle_between_its_closest_rows_of_metal_atoms_and_those_of_the_crystal_below_deg": 30, "orientation": "the lower lead's"}, "atoms_added_to_the_lower_and_the_upper_lead's_perfect_face": [0, 0]}, "resistance": {"by_method": {"r²SCAN": {"specific_resistance_fOhm_m2": 2.11, "conductance_per_fOhm_m2": 0.3783, "perfect_crystal's_ballistic_conductance_per_fOhm_m2": 1.88, "percent_of_channels_reflected": 79.9, "change_in_the_resistance_on_every_other_k_point_percent": 2.5}, "PBEsol": {"specific_resistance_fOhm_m2": 1.95, "conductance_per_fOhm_m2": 0.4045, "perfect_crystal's_ballistic_conductance_per_fOhm_m2": 1.9, "percent_of_channels_reflected": 78.7, "change_in_the_resistance_on_every_other_k_point_percent": 2.3}, "LAK": {"specific_resistance_fOhm_m2": 2.22, "conductance_per_fOhm_m2": 0.3627, "perfect_crystal's_ballistic_conductance_per_fOhm_m2": 1.85, "percent_of_channels_reflected": 80.4, "change_in_the_resistance_on_every_other_k_point_percent": 2.2}, "PBEsol+SOC": {"specific_resistance_fOhm_m2": 2.05, "conductance_per_fOhm_m2": 0.385, "perfect_crystal's_ballistic_conductance_per_fOhm_m2": 1.83, "percent_of_channels_reflected": 79.0, "change_in_the_resistance_on_every_other_k_point_percent": 0.2}}, "range_across_methods_as_percent_of_their_mean": 13.0, "what_it_adds_to_a_via_of_10_by_10_nm_in_r²SCAN_ohm": 21.1}, "adhesion": {"TaN | upper Ir": {"work_of_adhesion_J_m2": {"r²SCAN": 6.15, "PBEsol": 6.32, "RPBE": 5.33}, "work_functions_of_the_parted_faces_in_r²SCAN_eV": {"lower half": 4.97, "upper half": 5.57}}}, "with_copper_for_comparison": {"Cu(111) | 15 atomic planes of Ta-terminated rock-salt TaN(111) | Cu(111)": {"specific_resistance_fOhm_m2": {"r²SCAN": 3.94, "PBEsol": 3.67, "LAK": 4.08}, "work_of_adhesion_J_m2": {"r²SCAN": 4.04, "PBEsol": 4.31, "RPBE": 3.33}, "notes": ["These values are for the TaN's ideal Ta face. The lowest form that we found with N moved out from beneath such a face (2 N at the lower face and 2 N at the upper face, where each plane has 9 sites) is 0.49 J/m² lower in r²SCAN (6% of the two interfaces' summed works). Its resistance in fΩ m² is 5.26 in r²SCAN, 4.79 in PBEsol and 5.41 in LAK. Parting that form where it has such N takes 2.99 and 3.05 J/m² in r²SCAN, counted to bare TaN that keeps the moved N, and not to the ideal bare face, which mostly lies higher. That form also has another number of atoms at a conductor's face."]}}, "bonds_and_charges_in_r²SCAN": {"lower Ir | TaN": {"spacing_of_the_two_first_layers_A": 2.22, "their_ranges_of_heights_A": [0.12, 0.04], "pairs_of_the_two_materials": {"Ir-N": {"shortest_A": 3.57}, "Ir-Ta": {"shortest_A": 2.47, "within_3.43_A": {"per_nm2": 47.2, "mean_A": 2.92}}}, "atoms_at_the_interface": {"lower Ir": {"Ir": {"atoms": 4, "mean_bader_charge_e": -0.47}}, "TaN": {"Ta": {"atoms": 3, "mean_bader_charge_e": 1.58}}}}, "TaN | upper Ir": {"spacing_of_the_two_first_layers_A": 2.22, "their_ranges_of_heights_A": [0.02, 0.13], "pairs_of_the_two_materials": {"N-Ir": {"shortest_A": 3.57}, "Ta-Ir": {"shortest_A": 2.47, "within_3.43_A": {"per_nm2": 47.2, "mean_A": 2.92}}}, "atoms_at_the_interface": {"TaN": {"Ta": {"atoms": 3, "mean_bader_charge_e": 1.58}}, "upper Ir": {"Ir": {"atoms": 4, "mean_bader_charge_e": -0.47}}}}, "the leads' deeper relaxed planes": {"lower Ir": {"Ir": {"atoms": 8, "mean_bader_charge_e": -0.01}}, "upper Ir": {"Ir": {"atoms": 8, "mean_bader_charge_e": -0.01}}}, "net_bader_charge_e_per_nm2": {"lower Ir": -7.6, "TaN": 15.2, "upper Ir": -7.6}}, "notes": ["These values are for the TaN's ideal Ta face. The lowest form that we found with N moved out from beneath such a face (1 N at the upper face, where each plane has 3 sites) is 0.89 J/m² higher in r²SCAN (14% of that interface's work). So small a repeat can't show whether a smaller share would gain."], "structure": {"about": "The relaxed slab. Its first 8 atoms and its next 8 are perfect crystal, which the lower and the upper lead continue.", "cell_A": [[5.4199, 0.0, 0.0], [-2.71, 4.6938, 0.0], [0.0, 0.0, 53.0]], "atoms_A": [["Ir", 0.0, 3.129, 8.724], ["Ir", 1.355, 0.782, 8.724], ["Ir", 2.71, 3.129, 8.724], ["Ir", 4.065, 0.782, 8.724], ["Ir", -1.355, 3.912, 6.5], ["Ir", 0.0, 1.565, 6.5], ["Ir", 1.355, 3.912, 6.5], ["Ir", 2.71, 1.565, 6.5], ["Ir", -0.106, 3.484, 44.269], ["Ir", 1.249, 1.137, 44.269], ["Ir", 2.604, 3.484, 44.269], ["Ir", 3.958, 1.137, 44.269], ["Ir", 1.249, 2.702, 46.492], ["Ir", 2.604, 0.355, 46.492], ["Ir", -1.461, 2.702, 46.492], ["Ir", -0.106, 0.355, 46.492], ["Ir", 4.103, 0.72, 15.417], ["Ir", 2.711, 3.129, 15.514], ["Ir", 1.385, 0.855, 15.389], ["Ir", -0.087, 3.119, 15.42], ["Ir", 2.749, 1.569, 13.144], ["Ir", 1.338, 3.876, 13.144], ["Ir", -0.004, 1.563, 13.155], ["Ir", -1.373, 3.944, 13.138], ["Ir", 1.36, 2.335, 10.924], ["Ir", 2.71, 0.0, 10.927], ["Ir", -1.349, 2.356, 10.922], ["Ir", 5.408, 0.0, 10.921], ["Ta", 0.976, 3.194, 17.648], ["Ta", 3.617, 1.653, 17.673], ["Ta", -1.818, 4.636, 17.637], ["N", 0.086, 1.58, 18.72], ["N", 2.692, 0.069, 18.923], ["N", 2.637, 3.144, 19.084], ["Ta", -0.868, 3.066, 20.077], ["Ta", 1.642, 1.611, 20.293], ["Ta", 4.561, 0.194, 20.169], ["N", 3.565, 1.597, 21.463], ["N", -1.824, 4.53, 21.426], ["N", 0.808, 3.385, 21.426], ["Ta", 2.561, 3.062, 22.676], ["Ta", 0.087, 1.604, 22.62], ["Ta", 2.536, 0.132, 22.832], ["N", 1.662, 1.793, 24.142], ["N", 4.483, 0.064, 23.804], ["N", -0.983, 3.093, 23.946], ["Ta", 0.79, 3.408, 25.312], ["Ta", 3.529, 1.488, 25.225], ["Ta", 0.797, 0.093, 25.116], ["N", -0.146, 1.704, 26.445], ["N", 2.378, 0.24, 26.62], ["N", 2.728, 3.19, 26.413], ["Ta", -1.005, 3.285, 27.879], ["Ta", 1.515, 1.936, 27.777], ["Ta", 4.314, 0.047, 27.643], ["N", 3.399, 1.645, 28.839], ["N", 0.747, 0.277, 29.03], ["N", 0.768, 3.524, 29.212], ["Ta", 2.675, 3.285, 30.245], ["Ta", -0.268, 1.899, 30.192], ["Ta", 2.603, 0.429, 30.407], ["N", 1.483, 2.007, 31.585], ["N", 4.553, 0.245, 31.502], ["N", -1.081, 3.469, 31.589], ["Ta", 0.67, 3.645, 32.821], ["Ta", 3.397, 1.791, 32.728], ["Ta", 0.841, 0.386, 32.922], ["N", -0.194, 1.972, 34.081], ["N", 2.587, 0.451, 34.276], ["N", 2.568, 3.434, 33.913], ["Ta", -1.105, 3.558, 35.328], ["Ta", 1.641, 2.05, 35.348], ["Ta", 4.419, 0.337, 35.346], ["Ir", 3.916, 1.202, 37.613], ["Ir", 2.6, 3.49, 37.479], ["Ir", 1.217, 1.057, 37.567], ["Ir", -0.035, 3.489, 37.574], ["Ir", -0.143, 0.354, 39.853], ["Ir", -1.447, 2.738, 39.848], ["Ir", 2.604, 0.351, 39.841], ["Ir", 1.27, 2.669, 39.851], ["Ir", -1.466, 4.277, 42.072], ["Ir", -0.106, 1.92, 42.065], ["Ir", 1.244, 4.256, 42.07], ["Ir", 2.615, 1.918, 42.07]]}, "forms_with_N_moved_into_an_interface": {"method": "A separate search moved N from the plane just beneath either Ta face into the interface, and left vacancies. An N counts as moved if it ends beyond the outer Ta plane's mean height. In 225 relaxations, the learned potentials PET-MAD-XS and PET-MAD varied how many moved, their places and the crystals' translation. r²SCAN relaxed their lowest form for 2 counts of moved N. The share between the two faces is the potentials' choice, and an energy covers both. N wasn't taken from deeper planes or dissolved in a neighbour, so a lower form may well exist, and no barrier was calculated. The single points, transmissions and partings are made as for the given form, and the last two only where this one is lower.", "r²SCAN_energy_over_the_lowest_ideal_form_on_the_relaxations'_k_points_J_m2": {"0 N at the lower face and 1 at the upper": 0.88, "1 N at the lower face and 1 at the upper": 1.84}, "the_lowest": {"form": "At TaN | upper Ir, 1 N, for a plane's 3, lies 0.9 Å beyond the mean height of the TaN's outer Ta plane, and 2.1 Å from the nearest atom (Ir) of the other material.", "single_point_energy_over_the_given_form_J_m2": {"r²SCAN": 0.89, "PBEsol": 0.95, "RPBE": 0.82}}}, "run_times": ["r²SCAN relaxation of a bulk crystal, in our DFT code, 2 runs (1 to 2 atoms): 6 to 7 s each on 8 vCPUs (AMD EPYC).", "r²SCAN relaxation of the bulk crystals on their common plane lattice, in our DFT code (2 atoms): 45 s on 8 vCPUs (AMD EPYC).", "search for the stack's forms with the learned potentials PET-MAD-XS and PET-MAD, 4 runs (85 atoms): 437 to 796 s each on 16 vCPUs (AMD EPYC).", "r²SCAN relaxation of the stack, in our DFT code, 4 runs (85 atoms): 51 to 123 s each on one H200.", "r²SCAN single point, in our DFT code, 2 runs (65 to 85 atoms): 77 to 119 s each on one H200.", "r²SCAN relaxation of one of the parted halves, in our DFT code (65 atoms): 27 s on one H200.", "PBEsol relaxation of a bulk crystal, in our DFT code (1 atoms): 5 s on 8 vCPUs (AMD EPYC).", "PBEsol single point, in our DFT code, 2 runs (65 to 85 atoms): 38 to 48 s each on one H200.", "RPBE relaxation of a bulk crystal, in our DFT code (1 atoms): 5 s on 8 vCPUs (AMD EPYC).", "RPBE single point, in our DFT code, 2 runs (65 to 85 atoms): 37 to 50 s each on one H200.", "r²SCAN relaxation of one of the parted halves, in our DFT code (20 atoms): 63 s on 16 vCPUs (AMD EPYC).", "r²SCAN single point, in our DFT code (20 atoms): 618 s on 16 vCPUs (AMD EPYC).", "PBEsol single point, in our DFT code (20 atoms): 170 s on 16 vCPUs (AMD EPYC).", "RPBE single point, in our DFT code (20 atoms): 244 s on 16 vCPUs (AMD EPYC).", "r²SCAN transmission in our DFT code (125 atoms): 72 s on one H200.", "PBEsol transmission in our DFT code (125 atoms): 53 s on one H200.", "LAK transmission in our DFT code (125 atoms): 67 s on one H200.", "PBEsol+SOC transmission in our DFT code (125 atoms): 226 s on one H200.", "search for forms with N moved into an interface with the learned potentials PET-MAD-XS and PET-MAD (85 atoms): 248 s on 16 vCPUs (Intel Xeon).", "r²SCAN relaxation of the stack, in our DFT code, 2 runs (85 atoms): 49 to 86 s each on one H100.", "r²SCAN single point, in our DFT code, in which at least one calculation stopped for want of memory: 974 s on 16 vCPUs (Intel Xeon).", "r²SCAN single point, in our DFT code (85 atoms): 139 s on one H100.", "PBEsol single point, in our DFT code, in which at least one calculation stopped for want of memory: 479 s on 16 vCPUs (Intel Xeon).", "PBEsol single point, in our DFT code (85 atoms): 56 s on one H100.", "RPBE single point, in our DFT code, in which at least one calculation stopped for want of memory: 346 s on 16 vCPUs (AMD EPYC).", "RPBE single point, in our DFT code (85 atoms): 63 s on one H100."]}